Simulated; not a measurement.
{"property": "segregation of a dopant, solute or vacancy to a planar fault", "host": "Os", "host_structure": "hcp", "fault": "I2 stacking fault on (0 0 0 1)", "guest": "Rh on a site of Os", "series": ["Guests on sites of Os at the I2 stacking fault on (0 0 0 1) in hcp Os"], "definition": "A segregation energy is that of the cell with the guest at a site, less that with it at the reference, 11.9 Å from the fault's middle. A negative one means that the fault binds the guest.", "method": "r²SCAN, with plane waves and PAW, in a fixed periodic cell of 144 sites, in which the faults lie 26 Å apart and the guest 9.5 Å from its images. The learned potential PET-MAD, which knows no charge, relaxed 15 starts, with the guest or its neighbours pushed off each site. r²SCAN relaxed every atom, from each ideal site, keeping each start's symmetry. The plane waves faded out smoothly about a cutoff of 540 eV, with Gaussian smearing of 0.2 eV, and energies are taken to zero width. It was relaxed on 4×4×1 k-points, and its energy is on 7×7×2. The DFT code's search for lower electronic states ran on each final structure, on the coarser mesh, and included magnetic ones. PBEsol and RPBE repeated the main sites as single points on r²SCAN's structures, at 360 and 360 eV. The structures were scaled by 0.997 for PBEsol and 1.010 for RPBE, which brings the pure host to that functional's own volume. There is no spin–orbit coupling, and no vibration or temperature. Neighbours are listed out to 3.26 Å, or to 1.22 times the nearest one's distance if that is more.", "known_errors": "No segregation energy has been checked directly. The changes that they imply in an intrinsic fault's energy missed their check against four measured alloys of Cu and Ag, with 5 to 10% of solute: all fell, as measured, but the median error was 75% (8 mJ/m²), and the three of Cu fell too far. Wider or longer cells, or denser k-meshes, moved the energies of ten substitutional solutes in nonmagnetic elemental metals by 0.005 eV (5%) on average, and at most by 0.02. Larger cells weren't tried in compounds. A search with three times the starts and no symmetry changed one of 13 cases drawn at random, none of them an interstitial, by over 0.01 eV. That was Ni in TiN, by 0.06, which can leave its site in several directions. A metal's expansion is an estimate, corrected by the finer mesh's stress and a guessed stiffness, and can differ by 0.05 Å from its relaxed structure's.", "segregation_energy_on_the_site_nearest_the_fault's_middle_eV": {"r2SCAN": -0.254, "PBEsol": -0.223, "RPBE": -0.233}, "agreement": "The methods agree on the sign. They span 0.031, or 13% of their mean size.", "sites": [{"height_ang": -1.13, "segregation_energy_eV": {"r2SCAN": -0.254, "PBEsol": -0.223, "RPBE": -0.233}, "r2SCAN": {"without_the_guest": {"stacking": "cubic", "neighbours_ang": "3 Os at 2.678, 6 Os at 2.738, 3 Os at 2.753", "bader_charge_e": -0.02}, "neighbours_ang": "1 Os at 2.687, 2 Os at 2.692, 8 Os at 2.756, 1 Os at 2.764", "move_off_the_site_ang": 0.01, "bader_charge_e": -0.12, "segregation_on_the_coarser_mesh_eV": -0.284}}, {"height_ang": -3.29, "segregation_energy_eV": {"r2SCAN": -0.016, "PBEsol": -0.015, "RPBE": -0.013}, "r2SCAN": {"without_the_guest": {"stacking": "hexagonal", "neighbours_ang": "3 Os at 2.661, 3 Os at 2.678, 6 Os at 2.738", "bader_charge_e": 0.02}, "neighbours_ang": "3 Os at 2.677, 3 Os at 2.703, 6 Os at 2.739", "move_off_the_site_ang": 0.0, "bader_charge_e": -0.12, "segregation_on_the_coarser_mesh_eV": -0.014}}, {"height_ang": -5.43, "segregation_energy_eV": {"r2SCAN": 0.025}, "r2SCAN": {"without_the_guest": {"stacking": "hexagonal", "neighbours_ang": "3 Os at 2.661, 3 Os at 2.684, 6 Os at 2.738", "bader_charge_e": 0.0}, "neighbours_ang": "3 Os at 2.669, 3 Os at 2.691, 6 Os at 2.743", "move_off_the_site_ang": 0.0, "bader_charge_e": -0.12, "segregation_on_the_coarser_mesh_eV": 0.021}}, {"height_ang": -9.76, "segregation_energy_eV": {"r2SCAN": -0.021}, "r2SCAN": {"without_the_guest": {"stacking": "hexagonal", "neighbours_ang": "6 Os at 2.675, 6 Os at 2.738", "bader_charge_e": 0.0}, "neighbours_ang": "6 Os at 2.686, 6 Os at 2.741", "move_off_the_site_ang": 0.0, "bader_charge_e": -0.12, "segregation_on_the_coarser_mesh_eV": -0.02}}, {"height_ang": -11.91, "role": "the reference", "stands_at_eV": 0.0, "r2SCAN": {"without_the_guest": {"stacking": "hexagonal", "neighbours_ang": "3 Os at 2.673, 3 Os at 2.678, 6 Os at 2.738", "bader_charge_e": 0.0}, "neighbours_ang": "6 Os at 2.684, 6 Os at 2.743", "move_off_the_site_ang": 0.0, "bader_charge_e": -0.12}}], "change_in_the_fault's_energy_for_each_percent_of_those_sites_mJ_per_m2": {"about": "It's an estimate for dilute guests spread at random, with no segregation. One part sums the energies on the 6 atomic planes of Os nearest the fault, and is uncertain by about 3.1, from the reference alone. The other is from the fault's own stress, as each per cent changes the lattice by −0.008%, taken as alike along all axes.", "r2SCAN": -12.4, "its_parts": {"from_the_sites": -12.1, "from_the_lattice": -0.4}}, "relaxation_volume_at_the_reference_from_the_cell's_pressure_r2SCAN_ang3": -0.3, "clean_fault_r2SCAN": {"energy_mJ_per_m2": 810, "expansion_along_the_normal_ang": 0.08, "volume_for_each_site_ang3": 14.06}, "perfect_crystal_r2SCAN": {"space_group": "P6_3/mmc (194)", "unstrained_cell_to_which_the_indices_refer": {"a_ang": 2.738, "b_ang": 2.738, "c_ang": 4.318, "alpha": 90.0, "beta": 90.0, "gamma": 120.0}, "bulk_modulus_at_fixed_shape_and_sites_GPa": 427}, "structures_r2SCAN": {"about": "The atoms are those nearest the guest, in Å from it, with z along the fault's normal.", "cell_ang": [[8.214, -4.743, 0.0], [0.0, 9.485, 0.0], [-1.369, -0.79, 25.987]], "at_a_height_of_-1.13_ang": ["Rh 0.000 0.000 0.000", "Os -1.361 -0.786 -2.179", "Os 0.006 1.581 -2.179", "Os 1.373 -0.786 -2.179", "Os 0.009 -1.588 2.252", "Os -1.370 0.802 2.252", "Os 1.372 2.391 -0.012", "Os 2.757 -0.008 -0.012", "Os -1.385 -2.383 -0.012", "Os 1.387 -2.382 -0.012", "Os -2.757 -0.008 -0.012", "Os -1.370 2.392 -0.012", "Os 1.389 0.802 2.252", "Os 0.006 -3.151 -2.169", "Os -2.726 1.580 -2.169", "Os 2.738 1.581 -2.170", "Os -2.720 -1.570 2.234", "Os 2.738 -1.570 2.233", "Os 0.009 3.157 2.233", "Os 0.005 0.003 -4.318", "Os -1.365 -0.788 4.402", "Os 0.004 1.583 4.401", "Os 1.373 -0.788 4.401", "Os -1.364 3.957 -2.177", "Os 2.745 -3.160 -2.177", "Os 4.115 -0.787 -2.177", "Os 1.376 3.957 -2.177", "Os -1.358 -3.944 2.244", "Os -4.095 0.796 2.244", "Os -4.104 -2.369 -0.014"], "at_the_reference": ["Rh 0.000 0.000 0.000", "Os 1.367 0.789 2.169", "Os -0.001 -1.579 2.169", "Os -1.368 0.789 2.169", "Os 1.368 0.790 -2.172", "Os 0.000 -1.579 -2.173", "Os -1.367 0.789 -2.173", "Os -1.366 -2.378 0.001", "Os -2.742 0.006 0.001", "Os 1.376 2.372 0.001", "Os 2.743 0.006 0.001", "Os 1.367 -2.378 0.001", "Os -1.376 2.372 0.001", "Os 2.734 -1.579 2.151", "Os 0.000 3.157 2.151", "Os -2.735 -1.579 2.152", "Os -2.735 -1.579 -2.155", "Os 2.735 -1.579 -2.155", "Os 0.000 3.158 -2.155", "Os 0.001 0.001 -4.319", "Os 0.000 0.000 4.320", "Os 1.369 -3.955 2.157", "Os -2.741 3.163 2.157", "Os -1.371 -3.956 2.157", "Os 1.370 -3.955 -2.161", "Os -4.111 0.791 2.157", "Os -2.740 3.164 -2.161", "Os 2.741 3.164 -2.161", "Os 4.111 0.791 -2.161", "Os 0.000 -4.742 0.001"]}, "run_times": ["r²SCAN relaxation of the perfect crystal, in the DFT code (2 atoms): 24 s on 8 vCPUs (AMD EPYC).", "r²SCAN relaxation of a fault, with single points of it and of the perfect crystal, in the DFT code (12 atoms): 602 s on 16 vCPUs (AMD EPYC 9755).", "a search of a guest's sites and forms on the learned potential PET-MAD (144 atoms): 58 s on 16 vCPUs (Intel Xeon).", "r²SCAN runs of the wide cell without a guest, in the DFT code, 2 runs (144 atoms): 866 to 1,464 s each on 16 vCPUs (AMD EPYC 9755, Intel Xeon).", "r²SCAN relaxation and single point of a guest at one site, in the DFT code, 5 runs (144 atoms): 3,349 to 5,049 s each on 16 vCPUs (AMD EPYC, Intel Xeon).", "PBEsol search for the perfect crystal's volume, in the DFT code (2 atoms): 12 s on 8 vCPUs (AMD EPYC).", "PBEsol single points on r²SCAN's structures, in the DFT code, 3 runs (144 atoms): 1,111 to 1,609 s each on 16 vCPUs (AMD EPYC 9755, Intel Xeon 6975P-C).", "RPBE search for the perfect crystal's volume, in the DFT code (2 atoms): 15 s on 8 vCPUs (AMD EPYC).", "RPBE single points on r²SCAN's structures, in the DFT code, 3 runs (144 atoms): 1,326 to 2,572 s each on 16 vCPUs (Intel Xeon 6975P-C, Intel Xeon Platinum 8375C, Intel Xeon Platinum 8488C)."]}